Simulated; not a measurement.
{"formula": "Cs3Tl2PuO6", "space_group": "C2/m", "property": "relaxed structure and formation energy", "method": {"name": "r²SCAN+U (U = 1 eV on Pu)", "program": "dft", "known_error": "On 18 oxides and halides of Np and Pu in our tests, each left out of the fit of its elements' energies, it missed measured formation enthalpies by 0.04 eV per atom on average, but, partly against estimated enthalpies, it put some halides 0.05 to 0.27 too low."}, "notes": ["The values with spin–orbit coupling rest on a further run, with no atom moved and the spins started along c. All the others leave it out.", "The hull is built from a list of measured and predicted phases of these elements, in the same method. Most of those were relaxed by a learned potential and then loosely by DFT, which in a few left the potential's cell as it was.", "The energies of the metals with a U, and of O₂, F₂ and Cl₂, each have a shift that is fitted to measured formation enthalpies.", "The density takes Pu's mass number as 244.", "A label such as Cs1 counts that element's sites, in the structure's order.", "The formation energy is relative to bcc Cs, hcp Tl, Pu's fitted energy and O₂'s fitted energy.", "Our list of phases has no other structure of this formula, so none was compared.", "The moments on plutonium are the spins alone, without the orbital moment, which opposes the spin and is usually as large or larger. The real moments on plutonium, and their order, may be quite different, or they may vanish.", "Plutonium has no stable isotope, so this crystal is radioactive.", "Its gap is called direct or indirect in the zone of the magnetic cell, which is twice as large as the crystal's primitive cell and folds its bands.", "The formation energy isn't corrected for spin–orbit coupling.", "In our tests on NpO₂ and PuO₂, the gap in r²SCAN+U was 0.9 to 1.4 eV too narrow (against the measured gaps in McCleskey et al., J. Appl. Phys. 113, 013515, 2013).", "With spin–orbit coupling a gap in r²SCAN+U is usually too narrow, so it needn't be nearer the real one than the gap without.", "r²SCAN+U can choose the wrong magnetic order, or give one to a crystal that really has none."], "caution": "Some of these results are doubtful; see the notes after them.", "structure": {"cell": {"a": 7.183, "b": 11.419, "c": 6.961, "beta": 111.24}, "sites": [["Cs", "2a", 0, 0, 0], ["Cs", "4g", 0, 0.324, 0], ["Tl", "4h", 0, 0.1873, 0.5], ["Pu", "2d", 0, 0.5, 0.5], ["O", "4i", 0.3521, 0, 0.6804], ["O", "8j", 0.1813, 0.3688, 0.6807]], "relaxed_in": "r²SCAN+U (U = 1 eV on Pu)", "before_relaxation": {"source": "a calculated one from the Alexandria database", "space_group": "C2/m", "cell": {"a": 7.544, "b": 11.616, "c": 7.088, "beta": 113.32}, "sites": [["Cs", "2a", 0, 0, 0], ["Cs", "4g", 0, 0.3276, 0], ["Tl", "4h", 0, 0.1954, 0.5], ["Pu", "2d", 0, 0.5, 0.5], ["O", "4i", 0.3562, 0, 0.6737], ["O", "8j", 0.1764, 0.3699, 0.6869]]}}, "values": {"formation_energy_eV_per_atom": -1.762, "energy_above_hull_meV_per_atom": 83, "band_gap_eV": 2.14, "gap_is_direct": true, "least_direct_gap_eV": 2.14, "density_g_per_cm3": 7.16, "volume_Å3_per_atom": 22.18, "magnetic_order": "antiferromagnetic", "kind_of_order_is_decided_in_this_method": false, "net_moment_μB_per_formula_unit": 0.0, "band_gap_with_spin_orbit_eV": 1.87, "dimensions_of_bonding": 3, "is_polar": false, "nearest_neighbours_Å": {"Pu–O": 1.92, "Tl–O": 2.53, "Cs–O": 2.9}, "neighbours": {"Cs1": "6 O (4 at 2.96 and 2 at 3.93 Å) and 2 Cs at 3.70 Å [4 more O at 4.37 to 4.49 Å]", "Cs2": "6 O (2 at 2.90, 2 at 3.00 and 2 at 3.37 Å)", "Tl": "2 O at 2.53 Å (70° apart) [2 more O at 3.05 Å]", "Pu": "6 O (2 at 1.92 and 4 at 2.08 Å) [PuO₆ octahedron]", "O1": "1 Pu at 1.92 Å and 3 Cs (2 at 2.90 and 1 at 3.93 Å)", "O2": "1 Pu at 2.08 Å, 1 Tl at 2.53 Å and 3 Cs (1 at 2.96, 1 at 3.00 and 1 at 3.37 Å)"}, "shortest_distances_of_other_pairs_Å": {"Tl–Pu": 3.57, "Cs–Tl": 3.81, "Tl–Tl": 3.87, "Cs–Pu": 3.99}, "lowest_mixture_of_other_formulas": [{"formula": "Cs2PuO4", "space_group": "I4/mmm", "share_of_atoms": 0.583, "formation_energy_eV_per_atom": -2.437, "structure_is_from": "the Materials Project"}, {"formula": "CsTlO", "space_group": "C2/m", "share_of_atoms": 0.225, "formation_energy_eV_per_atom": -1.135, "structure_is_from": "the Materials Project"}, {"formula": "Tl4O3", "space_group": "P2_1/m", "share_of_atoms": 0.117, "formation_energy_eV_per_atom": -0.791, "structure_is_from": "the Materials Project"}, {"formula": "CsTl3O5", "space_group": "Pnma", "share_of_atoms": 0.075, "formation_energy_eV_per_atom": -1.021, "structure_is_from": "the Materials Project"}], "energy_above_that_mixture_meV_per_atom": 83}, "notes_on_the_results": {"notes": ["DFT reaches this structure both by itself and after a learned potential has taken the relaxation's first steps. No distortion of lower symmetry was looked for, except any that an order of spins or orbitals brings, so the crystal may be unstable against one.", "The lowest orders that were compared lie within 1 meV per magnetic atom of each other, so in this method the crystal would order only below about 10 K, if at all, unless other pairs of spins couple more strongly.", "The magnetic order is undecided, since the lowest states are too close to rank with confidence.", "Occupations of the f shells' natural orbitals, out of 1 for each spin, with U = 1 eV on Pu: Pu, majority 0.99, 0.57, 0.49, 0.46, 0.25, 0.23, 0.21 and minority 0.44, 0.31, 0.30, 0.21, 0.20, 0.18, 0.00. These 5f orbitals are found without spin–orbit coupling, which would mix them, so the real states are combinations of them.", "The electrons with a U may settle in several states, and this is the lowest that a search found in this cell."]}, "run_times": {"relaxation_and_ground_state": ["The learned potential PET-OMat, first guess at the structure, which DFT may not use (12 atoms): 12 s on 4 vCPUs (AMD EPYC).", "r²SCAN+U single point, 13 runs: from 9 s (12 atoms, 32 k-points, light settings) to 53 s (12 atoms, 36 k-points, spin-polarised) on 4 vCPUs, summing to 5.8 min.", "r²SCAN+U single point, 8 runs (spin-polarised): from 7 s (24 atoms, 21 k-points, light settings) to 63 s (24 atoms, 80 k-points) on 16 vCPUs, summing to 4.0 min.", "r²SCAN+U search for the lowest filling of the orbitals, 3 runs (spin-polarised, light settings): from 24 s (24 atoms, 8 k-points) to 82 s (12 atoms, 2×2×2 k-mesh) on 4 vCPUs, summing to 2.8 min.", "r²SCAN+U relaxation, 3 runs (12 atoms, spin-polarised): from 21 s (32 k-points, 2 steps) to 4.0 min (36 k-points, 23 steps) on 16 vCPUs (Intel Xeon), summing to 5.4 min.", "r²SCAN+U single point with band energies, 3 runs (24 atoms, spin-polarised): from 13 s (12 k-points, bands at 12 k-points) to 81 s (80 k-points, bands at 26 k-points) on 16 vCPUs, summing to 2.1 min.", "r²SCAN+U+SOC single point with band energies, 2 runs (24 atoms, 12 k-points): 4.3 min (bands at 12 k-points) and 13 min (with a search for the band edges over many further k-points) on 16 vCPUs.", "Together these used 8.4 vCPU-hours."]}}